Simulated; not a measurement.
{"formula": "TiPtSn", "space_group": "F-43m", "property": "effective masses", "method": {"name": "r²SCAN without spin–orbit coupling or phonons, as the bare bands' conductivity masses, averaged over each edge's carriers at 300 K", "program": "The DFT code and BoltzTraP2 26.3.1", "known_error": "In our tests against HSE06 with spin–orbit coupling, r²SCAN's mean masses were 8% off for the electrons of 12 semiconductors and 13% off for the holes of nine, which were mostly too light."}, "notes": ["The distance to the next band is the least at one k-point, among the states within 0.1 eV of the edge.", "Spin–orbit coupling on its heavy atoms can change the masses markedly.", "Spin–orbit coupling splits a degenerate valence top, and in our tests on nine cubic crystals made the holes' density-of-states mass 1.8 times lighter.", "The remaining notes are on the crystal's structure and ground state.", "In an intermetallic compound, boride, carbide or silicide of a transition metal, the gap in r²SCAN can be too wide as well as too narrow.", "With spin–orbit coupling a gap in r²SCAN is usually too narrow, so it needn't be nearer the real one than the gap without."], "structure": {"cell": {"a": 6.188}, "sites": [["Ti", "4a", 0, 0, 0], ["Pt", "4c", 0.25, 0.25, 0.25], ["Sn", "4b", 0.5, 0.5, 0.5]], "relaxed_in": "r²SCAN", "starting_structure": "a measured one from the Crystallography Open Database"}, "values": {"electron_mass_mₑ": 0.82, "electron_density_of_states_mass_mₑ": 1.9, "effective_density_of_conduction_states_at_300_K_per_cm3": 6.6e+19, "conduction_bottom_at": "X", "distance_to_the_next_conduction_band_eV": 0.0, "hole_mass_mₑ": 1.2, "hole_density_of_states_mass_mₑ": 4.2, "effective_density_of_valence_states_at_300_K_per_cm3": 2.2e+20, "valence_top_at": "Γ", "distance_to_the_next_valence_band_eV": 0.0}, "ground_state": {"method": "r²SCAN", "program": "dft", "energy_above_hull_meV_per_atom": 0, "magnetic_order": "none"}, "notes_on_the_results": {"notes": ["Three bands meet at the valence top."]}, "run_times": {"this_property": ["r²SCAN single point with band energies, 7 runs (3 atoms, 6×6×6 k-mesh): from 2 s (bands at 1 k-point) to 11 s (bands at 320 k-points) on 4 vCPUs, summing to 46 s.", "BoltzTraP2, band interpolation and Boltzmann transport (3 atoms, 5 bands, 639 irreducible k-points): 41 s on 4 vCPUs (Intel Xeon).", "Together these used 5.8 vCPU-minutes."]}}